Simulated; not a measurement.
{"formula": "SrFeRhGe2", "space_group": "I-4m2", "property": "plasma frequency and Fermi velocity", "method": {"name": "r²SCAN", "program": "The DFT code and BoltzTraP2 26.3.1", "known_error": "In our tests on 28 metals, its plasma frequencies missed the measured ones by 13% in the median and were mostly too high, most of all in the magnets Fe and FeSn, at 1.7 and 2.6 times the measured."}, "notes": ["BoltzTraP2 interpolated the bands from 314 irreducible k-points. The sums over the Fermi surface are at 300 K, without spin–orbit coupling, averaged over magnetic domains. The plasma frequency is Drude's, unscreened. All electrons are taken to have one mean free path λ, which isn't calculated. Correlations that make electrons heavier are left out.", "These are the figures of the magnetic order that is given, and can change much with that order.", "The remaining notes are on the crystal's structure and ground state.", "r²SCAN puts the magnetic metals Cr, Fe and Co too low in energy beside many of their compounds, so one that has been made can seem unstable, most of all where that element is among its competing phases.", "r²SCAN can give a metal moments that are too large, or that the real one lacks, and can choose the wrong order."], "caution": "The crystal's structure or ground state is in some doubt; see the notes after the results.", "structure": {"cell": {"a": 4.149, "c": 10.931}, "sites": [["Sr", "2a", 0, 0, 0], ["Fe", "2c", 0, 0.5, 0.25], ["Rh", "2d", 0, 0.5, 0.75], ["Ge", "4e", 0, 0, 0.3692]], "relaxed_in": "r²SCAN", "starting_structure": "a calculated one from the Alexandria database"}, "values": {"plasma_frequency_eV": 2.09, "rms_fermi_velocity_1e5_m_per_s": 2.88, "resistivity_times_mean_free_path_1e-16_ohm_m2": 34.3, "lowest_plasma_frequency_eV": 1.77, "highest_plasma_frequency_eV": 2.24, "resistivity_times_mean_free_path_along_best_axis_1e-16_ohm_m2": 28.8, "resistivity_times_mean_free_path_along_worst_axis_1e-16_ohm_m2": 55.5}, "ground_state": {"method": "r²SCAN", "program": "dft", "energy_above_hull_meV_per_atom": 75, "magnetic_order": "antiferromagnetic"}, "notes_on_the_results": {"notes": ["The plasma frequency is 2.24 eV in the ab plane and 1.77 along c, with a root mean square of 2.09. On their own k-mesh, these sums have 0.38 states per eV and atom at the Fermi level.", "The resistivity times λ is 28.8 × 10⁻¹⁶ Ω m² in the ab plane and 55.5 along c, with a harmonic mean of 34.3.", "The remaining notes are on the crystal's structure and ground state.", "In its magnetic order, a distortion strains the crystal by up to 0.8% and shifts atoms by up to 0.02 Å, which is averaged out in the structure that is given."]}, "run_times": {"this_property": ["r²SCAN single point with band energies, 3 runs (10 atoms, 480 k-points, spin-polarised): from 52 s (bands at 134 k-points) to 78 s (bands at 320 k-points) on 16 vCPUs (AMD EPYC), summing to 3.2 min.", "BoltzTraP2, band interpolation and Boltzmann transport, 2 runs (10 atoms, 12 bands): 4 s (134 irreducible k-points) and 4 s (314 irreducible k-points) on 4 vCPUs (Intel Xeon).", "Together these used 52 vCPU-minutes."]}}